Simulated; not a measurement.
{"formula": "BaSrAg2Te2F2", "space_group": "P4mm", "property": "infrared spectrum", "method": {"name": "r²SCAN, from the harmonic vibrations at Γ and the Born charges", "program": "dft", "known_error": "In our tests of r²SCAN on 200 measured infrared and Raman lines of 41 crystals, half of the frequencies were within 1.6% and nine in ten within 7%, soft ones worst, but no intensity was compared with a measurement."}, "notes": ["By symmetry, the optical modes are 2B1, seen in Raman spectra alone; and 5A1 + 7E, seen in both Raman and infrared spectra.", "Only a few kinds of bond are examined in naming a mode's motion, so it may also stretch others.", "The lines are at their harmonic, transverse frequencies. Stability away from Γ wasn't calculated. Intensities are areas, averaged over directions and for a mole of the formula as it's written. A relative one has the largest as 100, and is null where symmetry forbids the line. Brackets give the direction of the field that is absorbed. Only the main shares of the kinetic energy are given.", "The values leave out spin–orbit coupling.", "The remaining notes are on the crystal's structure and ground state.", "r²SCAN puts Cu's and Ag's filled d levels too high, so such a compound's gap is typically 0.6 to 1.1 eV too narrow, and can close.", "With spin–orbit coupling a gap in r²SCAN is usually too narrow, so it needn't be nearer the real one than the gap without."], "caution": "Some of these results are doubtful; see the notes after them.", "structure": {"cell": {"a": 4.439, "c": 9.715}, "sites": [["Ag", "2c", 0.5, 0, 0], ["Ba", "1a", 0, 0, 0.3634], ["Sr", "1b", 0.5, 0.5, 0.6436], ["Te", "1a", 0, 0, 0.8091], ["Te", "1b", 0.5, 0.5, 0.1925], ["F", "2c", 0.5, 0, 0.5159]], "relaxed_in": "r²SCAN", "starting_structure": "a calculated one from the Open Quantum Materials Database"}, "values": {"infrared_active_lines": 12, "strongest_line_cm-1": 251, "its_intensity_km_per_mol": 688, "total_intensity_km_per_mol": 1872, "highest_polar_longitudinal_frequency_cm-1": 326, "lines": [{"frequency_cm-1": 43, "symmetry": "E (⊥ c)", "relative_intensity": 0, "raman_active": true, "kinetic_energy": "Ag 59%, Te 36%"}, {"frequency_cm-1": 53, "symmetry": "E (⊥ c)", "relative_intensity": 0, "raman_active": true, "kinetic_energy": "Ag 61%, Ba 18%"}, {"frequency_cm-1": 70, "symmetry": "A1 (∥ c)", "relative_intensity": 8, "raman_active": true, "kinetic_energy": "Ba 37%, Sr 24%, Ag 22%"}, {"frequency_cm-1": 71, "symmetry": "B1", "relative_intensity": null, "raman_active": true, "kinetic_energy": "Ag 100%"}, {"frequency_cm-1": 93, "symmetry": "E (⊥ c)", "relative_intensity": 41, "raman_active": true, "kinetic_energy": "Te 58%, Sr 27%"}, {"frequency_cm-1": 94, "symmetry": "E (⊥ c)", "relative_intensity": 2, "raman_active": true, "kinetic_energy": "Ba 31%, Ag 27%, Sr 23%"}, {"frequency_cm-1": 111, "symmetry": "A1 (∥ c)", "relative_intensity": 12, "raman_active": true, "kinetic_energy": "Te 55%, Ag 22%, Sr 17%"}, {"frequency_cm-1": 114, "symmetry": "A1 (∥ c)", "relative_intensity": 11, "raman_active": true, "kinetic_energy": "Te 54%, Ag 25%"}, {"frequency_cm-1": 118, "symmetry": "E (⊥ c)", "relative_intensity": 0, "raman_active": true, "kinetic_energy": "Te 52%, Ba 20%"}, {"frequency_cm-1": 139, "symmetry": "A1 (∥ c)", "relative_intensity": 0, "raman_active": true, "kinetic_energy": "Te 38%, Sr 36%, Ba 26%"}, {"frequency_cm-1": 193, "symmetry": "E (⊥ c)", "relative_intensity": 89, "raman_active": true, "kinetic_energy": "F 86%", "motion": "stretches Sr–F"}, {"frequency_cm-1": 206, "symmetry": "B1", "relative_intensity": null, "raman_active": true, "kinetic_energy": "F 100%", "motion": "stretches Ba–F and Sr–F"}, {"frequency_cm-1": 240, "symmetry": "E (⊥ c)", "relative_intensity": 8, "raman_active": true, "kinetic_energy": "F 98%", "motion": "stretches Ba–F"}, {"frequency_cm-1": 251, "symmetry": "A1 (∥ c)", "relative_intensity": 100, "raman_active": true, "kinetic_energy": "F 88%", "motion": "stretches Ba–F and Sr–F"}]}, "ground_state": {"method": "r²SCAN", "program": "dft", "energy_above_hull_meV_per_atom": 7, "magnetic_order": "none"}, "notes_on_the_results": {"notes": ["The second strongest line, at 193 cm⁻¹, is 89% as strong as the strongest, so a small error could make them change places.", "The Born charges, as means over directions and each element's atoms, are 0.96 for Ag, 2.99 for Ba, 2.98 for Sr, −2.11 for Te and −1.84 for F. A line's dipole needn't follow from the mean Born charges, since their principal values run from 0.60 to 1.17 for Ag, from −2.41 to −1.45 for Te and from −2.51 to −1.37 for F."]}, "run_times": {"this_property": ["r²SCAN DFPT Γ-point phonons, permittivity and Born charges with their ground state (8 atoms, 72 k-points, 200-point k-mesh for the density and further k-points of its own for the field's response): 34 s on 16 vCPUs (AMD EPYC)."]}}